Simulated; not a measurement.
{"series": "Core levels after adsorption of compounds of Ta on bare β-Si₃N₄(0001)", "what_changes": "the ligands", "about": "These values are gathered from the members' own records, and the series may have further members that aren't given here. A pair of members is compared in the methods that have both. The methods disagree on it if two put it in opposite orders, each by more than any stated margin, and it's otherwise too close to tell if one is within that margin. Signs are counted likewise. A percentage is null where the mean size is within the margin. Agreement between methods doesn't show that they're right.", "quantities": [{"quantity": "Ta 4f7/2 binding energy from the clean face's vacuum level, in eV", "methods_and_checks": ["Plane-wave PAW DFT in VASP 6.6.1, as the difference of total energies with and without a core hole, corrected on a surface for the hole's periodic images. Each functional takes the same structure, which r²SCAN+rVV10 in our DFT code relaxed, mostly from a learned potential's proposal. Each element's binding energies are tied to one measured line, so the functionals' agreement on their size shows little, and it's their changes between members that test them. The runs have a frozen core, and on our test molecules r²SCAN's 2p shifts of Al, Si, P and S were on average 6 to 7% larger than all-electron PySCF's, by up to 0.6 eV, and some metals' were off by as large a share or more. A small shift whose initial- and final-state parts nearly cancel can be off by a larger one. A member with unlike atoms of an element gives the sort that its note names. Unless the quantity names an element, that atom can be of another element from one member to the next, as the one that binds comes first. Outside metals each face has its own zero, its vacuum level, so a change of binding energy between faces includes that of their potentials, and spectra wouldn't show it as it stands. Members can differ in their site and coverage, and their own records have the known errors."], "members": [{"member": "TaCl5", "note": "4f7/2 of Ta in TaCl5, bonded to 5 Cl, and to N of the surface; its own record has a doubt; its sort is unchecked against measurements. Its energy was slow to settle, probably as electrons drifted into a level that the hole pulls down, so every functional's value may include some or all of that transfer. Its values, but for PBEsol's, are from a second start, which stops sooner, with less transfer of electrons, and where a transfer is real the first may be the better.", "HSE06": 32.4, "PBEsol": 31.6}, {"member": "Ta(NMe2)5", "note": "4f7/2 of Ta in Ta(NMe2)5, bonded to 5 N, and to N of the surface; its own record has a doubt; its sort is unchecked against measurements. Its energy was slow to settle, probably as electrons drifted into a level that the hole pulls down, so every functional's value may include some or all of that transfer.", "r²SCAN": 31.41, "HSE06": 31.43, "PBEsol": 30.9}, {"member": "Ta(NtBu)(NEt2)3", "note": "4f7/2 of Ta in Ta(NtBu)(NEt2)3, bonded to 4 N and H, and to N of the surface; its sort is unchecked against measurements", "r²SCAN": 30.64, "HSE06": 30.55, "PBEsol": 30.2}]}, {"quantity": "shift of the named atom's line from the free molecule's, in eV", "methods_and_checks": ["Plane-wave PAW DFT in VASP 6.6.1, as the difference of total energies with and without a core hole, corrected on a surface for the hole's periodic images. Each functional takes the same structure, which r²SCAN+rVV10 in our DFT code relaxed, mostly from a learned potential's proposal. Each element's binding energies are tied to one measured line, so the functionals' agreement on their size shows little, and it's their changes between members that test them. The runs have a frozen core, and on our test molecules r²SCAN's 2p shifts of Al, Si, P and S were on average 6 to 7% larger than all-electron PySCF's, by up to 0.6 eV, and some metals' were off by as large a share or more. A small shift whose initial- and final-state parts nearly cancel can be off by a larger one. A member with unlike atoms of an element gives the sort that its note names. Unless the quantity names an element, that atom can be of another element from one member to the next, as the one that binds comes first. Outside metals each face has its own zero, its vacuum level, so a change of binding energy between faces includes that of their potentials, and spectra wouldn't show it as it stands. Members can differ in their site and coverage, and their own records have the known errors."], "members": [{"member": "TaCl5", "note": "4f7/2 of Ta in TaCl5, bonded to 5 Cl, and to N of the surface; counted from free TaCl5's Ta bonded to 5 Cl; its own record has a doubt; its sort is unchecked against measurements. Its energy was slow to settle, probably as electrons drifted into a level that the hole pulls down, so every functional's value may include some or all of that transfer. Its values, but for PBEsol's, are from a second start, which stops sooner, with less transfer of electrons, and where a transfer is real the first may be the better.", "HSE06": -1.45, "PBEsol": -1.65}, {"member": "Ta(NMe2)5", "note": "4f7/2 of Ta in Ta(NMe2)5, bonded to 5 N, and to N of the surface; counted from free Ta(NMe2)5's Ta bonded to 5 N; its own record has a doubt; its sort is unchecked against measurements. Its energy was slow to settle, probably as electrons drifted into a level that the hole pulls down, so every functional's value may include some or all of that transfer.", "r²SCAN": 2.04, "HSE06": 2.09, "PBEsol": 2.0}, {"member": "Ta(NtBu)(NEt2)3", "note": "4f7/2 of Ta in Ta(NtBu)(NEt2)3, bonded to 4 N and H, and to N of the surface; counted from free Ta(NtBu)(NEt2)3's Ta bonded to 4 N; its sort is unchecked against measurements", "r²SCAN": 1.8, "HSE06": 1.83, "PBEsol": 1.75}]}, {"quantity": "shift from the substrate's own line, of a surface atom that the species has changed, in eV", "methods_and_checks": ["Plane-wave PAW DFT in VASP 6.6.1, as the difference of total energies with and without a core hole, corrected on a surface for the hole's periodic images. Each functional takes the same structure, which r²SCAN+rVV10 in our DFT code relaxed, mostly from a learned potential's proposal. Each element's binding energies are tied to one measured line, so the functionals' agreement on their size shows little, and it's their changes between members that test them. The runs have a frozen core, and on our test molecules r²SCAN's 2p shifts of Al, Si, P and S were on average 6 to 7% larger than all-electron PySCF's, by up to 0.6 eV, and some metals' were off by as large a share or more. A small shift whose initial- and final-state parts nearly cancel can be off by a larger one. A member with unlike atoms of an element gives the sort that its note names. Unless the quantity names an element, that atom can be of another element from one member to the next, as the one that binds comes first. Outside metals each face has its own zero, its vacuum level, so a change of binding energy between faces includes that of their potentials, and spectra wouldn't show it as it stands. Members can differ in their site and coverage, and their own records have the known errors."], "members": [{"member": "TaCl5", "note": "2p3/2 of surface Si bonded to 3 N, and to Cl of the species; the mean of 2 at 0.19 and 1 at 1.27 in r²SCAN; its own record has a doubt; its sort is unchecked against measurements", "r²SCAN": 0.55, "HSE06": 0.63, "PBEsol": 0.5}, {"member": "Ta(NMe2)5", "note": "2p3/2 of surface Si bonded to 3 N, and to N of the species; the mean of 1 at 0.02 and 1 at 0.59 in r²SCAN; its sort is unchecked against measurements", "r²SCAN": 0.3, "HSE06": 0.34, "PBEsol": 0.29}, {"member": "Ta(NtBu)(NEt2)3", "note": "2p3/2 of surface Si bonded to 3 N, and to N of the species; its sort is unchecked against measurements", "r²SCAN": -0.08, "HSE06": -0.02, "PBEsol": -0.08}], "agreement": {"margin": 0.1, "all methods": {"on_each_member's_sign": {"agree": 2, "disagree": 0, "too_close_to_tell": 1}, "on_each_pair's_order": {"agree": 3, "disagree": 0}}, "HSE06 against r²SCAN": {"on_each_member's_sign": {"agree": 2, "disagree": 0, "too_close_to_tell": 1}, "on_each_pair's_order": {"agree": 3, "disagree": 0}, "mean_difference": 0.06, "mean_absolute_difference_as_percent_of_the_mean_size": 19.4, "mean_absolute_difference_in_changes_between_members_as_percent_of_their_mean_size": 6.3}, "PBEsol against r²SCAN": {"on_each_member's_sign": {"agree": 2, "disagree": 0, "too_close_to_tell": 1}, "on_each_pair's_order": {"agree": 3, "disagree": 0}, "mean_difference": -0.02, "mean_absolute_difference_as_percent_of_the_mean_size": 6.5, "mean_absolute_difference_in_changes_between_members_as_percent_of_their_mean_size": 7.9}}}, {"quantity": "N 1s binding energy from the clean face's vacuum level, in eV", "methods_and_checks": ["Plane-wave PAW DFT in VASP 6.6.1, as the difference of total energies with and without a core hole, corrected on a surface for the hole's periodic images. Each functional takes the same structure, which r²SCAN+rVV10 in our DFT code relaxed, mostly from a learned potential's proposal. Each element's binding energies are tied to one measured line, so the functionals' agreement on their size shows little, and it's their changes between members that test them. The runs have a frozen core, and on our test molecules r²SCAN's 2p shifts of Al, Si, P and S were on average 6 to 7% larger than all-electron PySCF's, by up to 0.6 eV, and some metals' were off by as large a share or more. A small shift whose initial- and final-state parts nearly cancel can be off by a larger one. A member with unlike atoms of an element gives the sort that its note names. Unless the quantity names an element, that atom can be of another element from one member to the next, as the one that binds comes first. Outside metals each face has its own zero, its vacuum level, so a change of binding energy between faces includes that of their potentials, and spectra wouldn't show it as it stands. Members can differ in their site and coverage, and their own records have the known errors."], "members": [{"member": "Ta(NMe2)5", "note": "1s of N in Ta(NMe2)5, bonded to 2 C and Ta, and to Si of the surface; the mean of 1 at 404.89 and 1 at 405.38 in r²SCAN; its sort is unchecked against measurements", "r²SCAN": 405.14, "HSE06": 405.21, "PBEsol": 405.26}, {"member": "Ta(NtBu)(NEt2)3", "note": "1s of N in Ta(NtBu)(NEt2)3, bonded to 2 C and Ta, and to Si of the surface; its sort is unchecked against measurements", "r²SCAN": 404.82, "HSE06": 404.93, "PBEsol": 404.96}], "agreement": {"margin": 0.1, "all methods": {"on_each_member's_sign": {"agree": 2, "disagree": 0}, "on_each_pair's_order": {"agree": 1, "disagree": 0}}, "HSE06 against r²SCAN": {"on_each_member's_sign": {"agree": 2, "disagree": 0}, "on_each_pair's_order": {"agree": 1, "disagree": 0}, "mean_difference": 0.09, "mean_absolute_difference_as_percent_of_the_mean_size": 0.0, "mean_absolute_difference_in_changes_between_members_as_percent_of_their_mean_size": 12.5}, "PBEsol against r²SCAN": {"on_each_member's_sign": {"agree": 2, "disagree": 0}, "on_each_pair's_order": {"agree": 1, "disagree": 0}, "mean_difference": 0.13, "mean_absolute_difference_as_percent_of_the_mean_size": 0.0, "mean_absolute_difference_in_changes_between_members_as_percent_of_their_mean_size": 6.2}}}, {"quantity": "C 1s binding energy from the clean face's vacuum level, in eV", "methods_and_checks": ["Plane-wave PAW DFT in VASP 6.6.1, as the difference of total energies with and without a core hole, corrected on a surface for the hole's periodic images. Each functional takes the same structure, which r²SCAN+rVV10 in our DFT code relaxed, mostly from a learned potential's proposal. Each element's binding energies are tied to one measured line, so the functionals' agreement on their size shows little, and it's their changes between members that test them. The runs have a frozen core, and on our test molecules r²SCAN's 2p shifts of Al, Si, P and S were on average 6 to 7% larger than all-electron PySCF's, by up to 0.6 eV, and some metals' were off by as large a share or more. A small shift whose initial- and final-state parts nearly cancel can be off by a larger one. A member with unlike atoms of an element gives the sort that its note names. Unless the quantity names an element, that atom can be of another element from one member to the next, as the one that binds comes first. Outside metals each face has its own zero, its vacuum level, so a change of binding energy between faces includes that of their potentials, and spectra wouldn't show it as it stands. Members can differ in their site and coverage, and their own records have the known errors."], "members": [{"member": "Ta(NMe2)5", "note": "1s of C in Ta(NMe2)5, bonded to 3 H and N; the mean of 1 at 290.39 and 9 at 291.61 in r²SCAN; its sort is unchecked against measurements", "r²SCAN": 291.49, "HSE06": 291.48, "PBEsol": 291.49}, {"member": "Ta(NtBu)(NEt2)3", "note": "1s of C in Ta(NtBu)(NEt2)3, bonded to 2 H, N and C; its sort is unchecked against measurements", "r²SCAN": 291.67, "HSE06": 291.7, "PBEsol": 291.68}], "agreement": {"margin": 0.1, "all methods": {"on_each_member's_sign": {"agree": 2, "disagree": 0}, "on_each_pair's_order": {"agree": 1, "disagree": 0}}, "HSE06 against r²SCAN": {"on_each_member's_sign": {"agree": 2, "disagree": 0}, "on_each_pair's_order": {"agree": 1, "disagree": 0}, "mean_difference": 0.01, "mean_absolute_difference_as_percent_of_the_mean_size": 0.0, "mean_absolute_difference_in_changes_between_members_as_percent_of_their_mean_size": 22.2}, "PBEsol against r²SCAN": {"on_each_member's_sign": {"agree": 2, "disagree": 0}, "on_each_pair's_order": {"agree": 1, "disagree": 0}, "mean_difference": 0.005, "mean_absolute_difference_as_percent_of_the_mean_size": 0.0, "mean_absolute_difference_in_changes_between_members_as_percent_of_their_mean_size": 5.6}}}]}